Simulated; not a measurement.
{"formula": "NiTcBr6", "space_group": "P-31m", "property": "Bader charges", "method": {"name": "r²SCAN+U+rVV10 (U = 2.4 eV on Ni), with Bader's analysis of the density", "program": "our DFT code", "known_error": "In our tests on over 100 crystals, our DFT code's and VASP's mean charges of an element differed by 0.01 e in the median, and by about 0.3 e at most, in perchlorates, where our DFT code's match a calculation with all the electrons."}, "notes": ["A Bader charge is not an oxidation state: in a salt it's usually smaller, and in an alloy it also counts how the atoms share the space.", "Our own script averages the atoms' charges, and gives any maximum of the density on a bond between two like atoms of a non-metal or metalloid to those atoms.", "The remaining notes are on the crystal's structure and ground state.", "r²SCAN+U+rVV10 can choose the wrong magnetic order, or give one to a crystal that really has none."], "caution": "The crystal's structure or ground state is in some doubt; see the notes after the results.", "structure": {"cell": {"a": 6.456, "c": 6.178}, "sites": [["Ni", "1a", 0, 0, 0], ["Tc", "1b", 0, 0, 0.5], ["Br", "6k", 0.3108, 0, 0.254]], "relaxed_in": "r²SCAN+U+rVV10 (U = 2.4 eV on Ni)", "starting_structure": "a calculated one from the Alexandria database"}, "values": {"mean_charges_e": {"Ni": 0.99, "Tc": 1.41, "Br": -0.4}, "mean_basin_volumes_Å3": {"Ni": 10.8, "Tc": 13.6, "Br": 33.1}}, "ground_state": {"method": "r²SCAN+U+rVV10", "program": "our DFT code", "energy_above_hull_meV_per_atom": 19, "magnetic_order": "antiferromagnetic"}, "notes_on_the_results": {"notes": ["The remaining notes are on the crystal's structure and ground state.", "The crystal's relaxation began in space group C2/m with 8 atoms in the primitive cell, and ended within 0.03 Å of the higher symmetry of space group P-31m.", "The crystal has moments on Tc, which has no U, and in our tests on such compounds the gap in r²SCAN+U+rVV10 was typically a third of HSE06's."]}, "run_times": {"this_property": ["Our DFT code, r²SCAN+U+rVV10 single point with Bader charges (16 atoms, 90 k-points, spin-polarised): 49 s on 16 vCPUs (Intel Xeon)."]}}